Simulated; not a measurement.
{"formula": "RuAl0.233Hf0.767", "space_group": "Pm-3m", "property": "random alloy", "of": {"alloy": "RuAl1-xHfx", "x": 0.767}, "method": {"name": "r²SCAN on a special quasirandom cell of 60 atoms, at 0 K and without the entropy of mixing", "program": "The DFT code, and icet 4.0 for the arrangement", "known_error": "We have no test on such alloys, and in our tests on eight alloys of two metals, the mixing energy missed the measured or fitted one by 17 meV per atom on average, and by 48 in Cu–Au."}, "notes": ["Neither end member was found to have moments, and the cell was calculated without spin.", "The distances are means over each shared site's 8 nearest atoms.", "The formation energy is relative to hcp Ru, fcc Al and hcp Hf.", "Our list of phases has no other structure of this formula, so none was compared."], "structure": {"cell": {"a": 3.178}, "sites": [["Ru", "1a", 0, 0, 0], [{"Al": 0.233, "Hf": 0.767}, "1b", 0.5, 0.5, 0.5]], "relaxed_in": "r²SCAN", "starting_structure": "one between the relaxed RuAl and HfRu, both begun in the structure of RuAl, which is a measured one from the Crystallography Open Database"}, "values": {"mixing_energy_meV_per_atom": -16.9, "interaction_parameter_eV_per_shared_site": -0.189, "formation_energy_eV_per_atom": -0.845, "density_g_per_cm3": 12.63, "volume_Å3_per_atom": 16.05, "volume_above_vegards_law_percent": 0.5, "mean_nearest_neighbour_distances_Å": {"Ru–Al": 2.73, "Ru–Hf": 2.76}}, "ground_state": {"method": "r²SCAN", "program": "dft", "energy_above_hull_meV_per_atom": 6}, "notes_on_the_results": {"notes": ["Among measured and predicted phases the hull is of Hf3Ru4Al (R-3m) and Hf5Ru6Al (Immm), and lies 23 meV per atom below the end members in this structure, from which the mixing energy is taken.", "The mixing energy takes the end members on the cell's own k-points, and would be −16.6 meV per atom with them on their usual meshes. In our tests on small cells of metals, the k-points left errors of up to 4 meV per atom in the mixing energy.", "The structure is the supercell's average, in RuAl's symmetry, and the atoms lie up to 0.11 Å from its sites. A learned potential took the relaxation's first steps, and DFT finished it."]}, "run_times": {"this_property": ["r²SCAN single point, 15 runs: from 1 s (2 atoms, 2,048 k-points, light settings) to 28 s (2 atoms, 3,000 k-points) on 4 vCPUs, summing to 1.7 min.", "r²SCAN single point (60 atoms, 100 k-points): 18 min on 16 vCPUs (AMD EPYC).", "r²SCAN relaxation, 6 runs (2 atoms): from 4 s (11×11×11 k-mesh, 2 steps) to 30 s (686 k-points, spin-polarised, 5 steps) on 4 vCPUs, summing to 92 s.", "r²SCAN relaxation (2 atoms, 6,912 k-points, 4 steps): 5 s on one H100 GPU.", "r²SCAN relaxation (60 atoms, 48 k-points, 5 steps): 37 min on 16 vCPUs (AMD EPYC).", "r²SCAN single point with band energies, 2 runs (2 atoms): 5 s (13×13×13 k-mesh, bands at 288 k-points) and 7 s (1,372 k-points, bands at 231 k-points) on 4 vCPUs (Intel Xeon).", "The learned potential PET-MAD, first guess at the structure, which DFT may not use (2 atoms): 9 s on 4 vCPUs (AMD EPYC).", "The learned potential PET-MAD, relaxations of the shaken end members, with the choice of their supercell (60 atoms): 22 s on 4 vCPUs (Intel Xeon).", "icet and the learned potential PET-MAD, search for a special quasirandom structure, and its relaxation to start DFT from (60 atoms): 23 s on 4 vCPUs (AMD EPYC).", "Together these used 15 vCPU-hours and 5 s of an H100.", "Its runs, timed or not, include those on its pure end members."]}}